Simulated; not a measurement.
{"formula": "La2Ru2Ga3", "space_group": "P-1", "property": "surface energy and work function", "of": {"face": "(0 0 1)", "termination": "Ga, with La at 1.36 Å beneath it as cut"}, "method": {"name": "r²SCAN on a slab", "program": "dft", "known_error": "In our r²SCAN tests, work functions were 0.2 eV too low on average and up to 0.7 (37 faces of 16 crystals), and five elements' mean surface energies within 21% of measurement; compounds' are untested."}, "notes": ["The surface stress is rough: in our test on one face of a metal, it went from 0.8 to 1.9 N/m with the mesh and the thickness.", "The cut breaks 19.0 La–Ga (3.11 to 3.21 Å), 9.5 Ga–Ga (2.69 to 2.98 Å), 9.5 Ru–Ga (2.72 Å) and 4.8 La–La (3.74 Å) bonds per nm², for the two new faces together.", "The slab is bare and stoichiometric. A learned potential (PET-OMat) chose its cut and starting positions, from which r²SCAN relaxed it. A reconstruction may have been missed, and no other thickness was tried."], "values": {"surface_energy_J_per_m2": 1.16, "work_function_eV": 3.85, "tensile_surface_stress_averaged_over_directions_N_per_m": -0.5, "outer_atoms_move_out_from_slab_middle_A": {"Ga": -0.29}}, "structure": {"cell": {"a": 4.103, "b": 5.433, "c": 7.297, "alpha": 70.64, "beta": 75.35, "gamma": 70.74}, "sites": [["La", "2i", 0.3825, 0.5262, 0.7592], ["Ru", "2i", 0.3975, 0.0326, 0.2073], ["Ga", "1a", 0, 0, 0], ["Ga", "2i", 0.1333, 0.1508, 0.5591]], "relaxed_in": "r²SCAN", "starting_structure": "a calculated one from the Alexandria database", "slab": {"atoms": 14, "thickness_A": 13.6, "surface_cell": {"a": 4.1, "b": 5.43, "gamma": 70.7}}}, "ground_state": {"method": "r²SCAN", "program": "dft", "energy_above_hull_meV_per_atom": 50, "magnetic_order": "none"}, "notes_on_the_results": {"notes": ["Another cut of this face gives 1.2 J/m²."]}, "run_times": {"this_property": ["The learned potential PET-OMat, first guess at the structure, which DFT may not use (7 atoms): 11 s on 4 vCPUs (AMD EPYC).", "The learned potential PET-OMat, screening and relaxations of candidate slabs, 3 runs (at most 112 atoms): from 31 s (1 face) to 3.1 min (15 faces) on 16 vCPUs, summing to 4.7 min.", "r²SCAN relaxation in a fixed cell, 4 runs (cell with vacuum): from 30 s (14 atoms, 63 k-points, 6 steps) to 70 s (28 atoms, 35 k-points, 7 steps) on 16 vCPUs (AMD EPYC), summing to 3.7 min.", "r²SCAN single point, 8 runs: from 24 s (7 atoms, 1,400 k-points) to 61 s (28 atoms, 70 k-points, cell with vacuum) on 16 vCPUs, summing to 5.8 min.", "Together these used 3.8 vCPU-hours.", "These runs were for 4 cuts of its faces together."]}}